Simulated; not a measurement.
{"formula": "Se", "space_group": "C222_1", "property": "band gap", "method": {"name": "HSE06, without phonons or spin–orbit coupling, but for the values that name the coupling", "program": "dft", "known_error": "In our tests on 150 semiconductors to which it gave 1 to 4 eV, HSE06 missed the measured gap by 0.3 eV on average, and was up to about 1 eV too narrow in ionic ones."}, "notes": ["HSE06's band edges were sought on its k-mesh, at points where the ground state's bands lie at or near their edges, and where its own levels pointed to a narrower gap. So a place that symmetry doesn't fix is usually taken from those bands, and is only rough.", "In our tests on 16 gaps under 4 eV, HSE06 with the coupling was 0.2 eV narrower than measured on average, and it can be 1 eV narrower in an ionic crystal.", "Coordinates of k are in the reciprocal axes of the conventional cell.", "The remaining notes are on the crystal's structure and ground state.", "The crystal's relaxation began in space group C2 with 4 atoms in the primitive cell, and ended within 0.03 Å of the higher symmetry of space group C222_1."], "caution": "The crystal's structure or ground state is in some doubt; see the notes after the results.", "values": {"band_gap_eV": 2.09, "gap_type": "indirect", "valence_top_at": "near k = (0, 1, 0.45)", "conduction_bottom_at": "near k = (0.44, 0.43, 0)", "least_direct_gap_eV": 2.27, "least_direct_gap_at": "near k = (0.44, 0.04, 0.12)", "band_gap_with_spin_orbit_eV": 1.99}, "measured": ["Measured on Se (hexagonal, P3121): band gap 1.74 eV (300 K).", "Measured on Se (phase not stated): band gap 1.86 eV (single crystal, indirect).", "Measured on Se (P3121): band gap 1.8 eV (0 K).", "Measured on Se (P3221): smallest direct gap 1.95 eV (at an unstated temperature)."], "structure": {"cell": {"a": 5.477, "b": 8.5, "c": 5.02}, "sites": [["Se", "8c", 0.1932, 0.1049, 0.1689]], "relaxed_in": "r²SCAN+rVV10", "starting_structure": "a calculated one from the Alexandria database"}, "ground_state": {"method": "r²SCAN+rVV10", "program": "dft", "energy_above_hull_meV_per_atom": 39, "band_gap_eV": 1.48, "magnetic_order": "none"}, "notes_on_the_results": {"notes": ["The gap with spin–orbit coupling is HSE06's, less the 0.10 eV that the coupling takes from the gap in r²SCAN on this structure.", "The remaining notes are on the crystal's structure and ground state.", "Another structure of this formula, a measured one (COD 9008579) in space group P3_221, lies 39 meV per atom below the crystal."]}, "run_times": {"this_property": ["HSE06 single point with band energies (4 atoms, 180 k-points, bands at 7 k-points): 41 s on 16 vCPUs (AMD EPYC).", "r²SCAN single point, 2 runs (4 atoms): 6 s (72 k-points) and 12 s (360 k-points) on 4 vCPUs (AMD EPYC).", "r²SCAN single point with band energies, 6 runs (4 atoms, 72 k-points): from 7 s (bands at 17 k-points) to 14 s (bands at 101 k-points) on 4 vCPUs (AMD EPYC), summing to 58 s.", "r²SCAN+SOC single point with band energies (4 atoms, 72 k-points, with a search for the band edges over many further k-points): 12 s on 16 vCPUs (AMD EPYC).", "Together these used 19 vCPU-minutes.", "Of these, the runs added for a study of the band edges with spin–orbit coupling (methods run: r²SCAN, r²SCAN+SOC) used 8.3 vCPU-minutes.", "A calculation may also rest on runs that weren't added for it."]}}